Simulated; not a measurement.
{"formula": "Pb2ZrTiO6", "space_group": "R3m", "property": "point defect", "of": {"defect": "Tl on Pb's site", "site": ["Pb", "3a", 0, 0, 0]}, "method": {"name": "r²SCAN supercell at one k-point, searched from several starting structures in PBEsol, corrected for its size, and set against HSE06's band edges, with the energies of the states that are stable or nearly so from a larger supercell of 130 atoms", "program": "VASP 6.6.1, with our DFT code for the band edges and the permittivity, and pydefect 0.10.1 for the correction", "known_error": "Twenty-four acceptors' levels were 0.26 eV from measured ones on average, and mostly too deep; formation energies were 0.5 eV off for Schottky and Frenkel pairs, nearly all in halides, and a like calculation of neutral oxygen vacancies was 0.8 eV off; those tests had no larger supercell, with which 21 acceptors' error fell from 0.22 to 0.16 eV."}, "notes": ["Spin–orbit coupling is left out, and could move a level in the 6p shell of Tl by half an eV or more, though hardly one in its 6s shell.", "The remaining notes are on the crystal's structure and ground state.", "In a wide-gap oxide of Ti, V, Nb, Ta, Mo or W, the gap in r²SCAN is typically 0 to 15% below the measured edge of absorption, by our tests."], "caution": "Some of these results are doubtful; see the notes after them.", "values": {"host_band_gap_eV": 3.88, "stable_charges": [1, -1], "transition_levels": [{"charges": "+1/-1", "above_valence_band_eV": 0.9, "below_conduction_band_eV": 2.98}], "formation_energy_with_fermi_level_at_valence_band_top_eV": {"+1": 0.1, "-1": 1.9}, "formation_energy_with_fermi_level_in_mid_gap_eV": -0.04, "growth_for_these_energies": {"favours_the_defect": "most", "chemical_potentials_from_elements_at_0_K_eV": {"Tl": -0.57, "Pb": -1.4}, "in_equilibrium_with": ["the phases into which the crystal would decompose, in its place", "O₂ gas at 1000 K and 1 bar", "solid ZrO₂ from the Materials Project", "solid Tl₂TiO₃ from the Materials Project"]}}, "structure": {"cell": {"a": 5.735, "c": 14.245}, "sites": [["Pb", "3a", 0, 0, 0], ["Pb", "3a", 0, 0, 0.4975], ["Zr", "3a", 0, 0, 0.7296], ["Ti", "3a", 0, 0, 0.2297], ["O", "9b", 0.1667, 0.8333, 0.2936], ["O", "9b", 0.1768, 0.8232, 0.7987]], "relaxed_in": "r²SCAN", "starting_structure": "a calculated one from the Materials Project"}, "ground_state": {"method": "r²SCAN", "program": "our DFT code", "energy_above_hull_meV_per_atom": 31, "magnetic_order": "none"}, "notes_on_the_results": {"notes": ["Charges from +1 to −1 were calculated, in a supercell of 60 atoms whose images lie 10.0 Å apart. There, at one mean-value k-point, away from Γ, VASP relaxed 21 defect structures with PBEsol, and then, with r²SCAN, the best at each charge that the defect held. A relaxation stops, often at its first step in the second functional, once it is predicted to gain under 4 meV more in the first or 8 meV in the second, and that gain is counted. One that runs out of steps may have up to 50 meV left. The size correction (after Kumagai and Oba) uses a static permittivity of 30 to 171 by axis. Each of two sites of Pb had its own search through the charges. The numbers here are for the site Pb1, on which the defect costs least in r²SCAN, to within 0.05 eV, at a charge of +1.", "Aligned by the mean electrostatic potential, HSE06's valence-band top lies 0.43 eV below r²SCAN's, and its conduction-band bottom 0.46 eV above r²SCAN's, whose gap is 2.99 eV with the supercell's settings. These values leave out spin–orbit coupling, which narrows the ground state's gap by 0.04 eV. Unless it is said below, a deep level stays put while those edges move, so its depth changes by that edge's shift.", "With r²SCAN, VASP also relaxed the states that are stable or nearly so in a larger supercell, of 130 atoms whose images lie 12.8 Å apart, and corrected them likewise. That changed their energies by +0.02 eV at +1, −0.01 eV at 0, +0.04 eV at 0 with the hole trapped and −0.02 eV at −1. The results include those changes, while the structures, the relaxation that follows a capture and any other state's energy are the first cell's. Counting from the valence-band top, the first cell alone gave (+1/−1) at 0.92 eV.", "The level (+1/−1) takes more than one electron at once (negative U), and there the charge 0 lies 0.16 eV higher with its hole self-trapped (and its self-interaction taken out).", "At a charge of −1, it has 12 O at 2.82 to 3.11 Å, where Pb had 9 O at 2.44 to 2.92 Å, and lies 0.3 Å off the site. At a charge of +1, it has 6 O at 2.38 to 2.47 Å, where Pb had 9 O at 2.44 to 2.92 Å.", "These energies put the crystal 31 meV per atom above its competing phases of other formulas, so it is taken as level with them, which narrows the chemical potentials' range or fixes them.", "The following capture's numbers are only for information, and aren't settled, since one of its two states is never stable. At a charge of 0 the defect can capture an electron from the conduction-band bottom, which frees 3.14 eV. The atoms then move, by 5.2 amu^½ Å in mass-weighted distance, and give 0.85 eV to phonons, so the emission peaks at 2.29 eV. Of that relaxation, 0.31 eV is the correction for the cell's size, mostly for the ions' polarisation beyond it. The motion and its forces are only those within the cell. By the forces that set off that motion, the phonons' mean energy is 43 meV, and so the Huang–Rhys factor is 20. That makes the band 0.45 eV wide at half its height in the cold, and 0.55 eV at 300 K. The two states' parabolas cross 1.5 eV up, which is the classical barrier to capture without light. Any error in HSE06's gap passes into these energies. This capture is at the level (0/−1), 0.74 eV above the valence-band top and 3.14 eV below the conduction-band bottom. That isn't among the levels above, since the state at a charge of 0 misses being stable by 0.16 eV where it comes nearest. In that state the hole traps itself. 46% of its orbital is on one Tl, with 20% in all on three O nearby. The Tl's 11 bonds to O, of 2.82 to 3.10 Å, change by between −0.38 and +0.28 Å. The Tl moves 0.35 Å relative to those neighbours.", "The levels on the other site are only for information, and are from r²SCAN's energies in the first supercell, counted from HSE06's valence-band top. On Pb2 it costs 0.03 eV less in mid-gap, and has (+1/0) unsettled at 0.76 eV; (0/−1) at 0.76 eV.", "With the Fermi level at the valence-band top, the formation energy is 1.16 eV at a charge of 0. By these runs that charge is never stable.", "O₂ is taken as no richer than at 1000 K and 1 bar, and all else is at 0 K. With the Fermi level less than 1.98 eV below the conduction-band bottom its energy is below zero, so it would form until it had pushed the Fermi level back.", "Only the nearest neighbours are listed, so longer bonds may be left out. An element's sites are numbered in the order in which the structure lists them. In such a compound of Pb and Ti, HSE06's gap may be too wide as well as too narrow, and the levels' depths err with it. The edges' error also passes into the formation energies of charged states, and of those with a shallow or localised carrier.", "The remaining notes are on the crystal's structure and ground state.", "Another structure of this formula, one from the Materials Project in space group P4mm, lies 10 meV per atom below the crystal."]}, "run_times": {"this_property": ["Our DFT code, r²SCAN single point (10 atoms, 4×4×4 k-mesh): 6 s on 4 vCPUs (AMD EPYC).", "Our DFT code, HSE06 single point with band energies (10 atoms, 50 k-points, bands at 3 k-points): 34 s on 16 vCPUs (AMD EPYC).", "Our DFT code, r²SCAN single point with band energies (10 atoms, 5×5×5 k-mesh, bands at 4 k-points): 7 s on 4 vCPUs (AMD EPYC).", "Our DFT code, r²SCAN DFPT Γ-point phonons, permittivity and Born charges with their ground state (10 atoms, 4×4×4 k-mesh, 4×4×4 k-mesh for the density and further k-points of its own for the field's response): 17 s on 16 vCPUs (AMD EPYC).", "Our DFT code, r²SCAN DFPT Γ-point phonons with their ground state (10 atoms, 320 k-points): 36 s on 16 vCPUs (AMD EPYC).", "pydefect, finite-size charge corrections, 37 runs: 2 to 4 s each on 4 vCPUs (AMD EPYC), summing to 99 s.", "Its runs, timed or not, include those on the perfect crystal, and any on an element, but not those behind its hull of competing phases."]}}